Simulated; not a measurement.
{"formula": "MgSn2Br6", "space_group": "C2/m", "property": "spin–orbit splittings at the band edges", "method": {"name": "r²SCAN with spin–orbit coupling", "program": "dft", "known_error": "In our tests on 11 semiconductors with no atom heavier than tellurium, r²SCAN's split-off energies were typically 5% under the measured ones (in Carrier and Wei, arXiv:cond-mat/0403409), while its gaps are usually too narrow, and its spin splittings have had only one test against measurement (Sakano et al., arXiv:1205.3005)."}, "notes": ["The bands, and so the gap, were made self-consistent with spin–orbit coupling, with no atom moved.", "The crystal has an inversion, which with time reversal keeps every level twofold, so no band's spins are split.", "Coordinates of k are in the reciprocal axes of the conventional cell.", "The remaining notes are on the crystal's structure and ground state.", "The gap of a halide in r²SCAN+rVV10 is typically 25 to 35% too narrow, by our tests."], "caution": "The crystal's structure or ground state is in some doubt; see the notes after the results.", "values": {"r²SCAN_gap_without_the_coupling_eV": 2.87, "r²SCAN_gap_with_the_coupling_eV": 2.81, "valence_top_at": "zone-boundary point k = (1, 0, 0)", "conduction_bottom_at": "zone-boundary point k = (1, 0, 0.5)", "valence_spin_splitting_meV": 0, "valence_spin_splitting_coefficient_α_eV_Å": 0, "conduction_spin_splitting_meV": 0, "conduction_spin_splitting_coefficient_α_eV_Å": 0}, "structure": {"cell": {"a": 14.892, "b": 4.075, "c": 8.73, "beta": 88.87}, "sites": [["Mg", "2a", 0, 0, 0], ["Sn", "4i", 0.3816, 0, 0.6287], ["Br", "4i", -0.0347, 0, 0.2946], ["Br", "4i", 0.2472, 0, 0.3173], ["Br", "4i", 0.3807, 0, 0.9536]], "relaxed_in": "r²SCAN+rVV10", "starting_structure": "a calculated one from the Alexandria database"}, "ground_state": {"method": "r²SCAN+rVV10", "program": "dft", "energy_above_hull_meV_per_atom": 16, "magnetic_order": "none"}, "notes_on_the_results": {"notes": ["Without the coupling, neither edge is a threefold level that lies clear of the other bands, so no split-off energy is given.", "The remaining notes are on the crystal's structure and ground state.", "The crystal's relaxation moved far from the starting structure."]}, "run_times": {"this_property": ["r²SCAN single point, 2 runs (9 atoms): 7 s (40 k-points) and 49 s (162 k-points) on 4 vCPUs.", "r²SCAN single point with band energies, 3 runs (9 atoms, 40 k-points): from 8 s (bands at 11 k-points) to 39 s (bands at 22 k-points) on 4 vCPUs, summing to 62 s.", "r²SCAN+SOC single point with band energies (9 atoms, 40 k-points, with a search for the band edges over many further k-points): 10 s on 16 vCPUs (AMD EPYC).", "Together these used 11 vCPU-minutes."]}}